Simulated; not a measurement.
{"formula": "LaOF", "space_group": "R-3m", "property": "point defect", "of": {"defect": "V on La's site"}, "method": {"name": "DD-RSH-CAM supercell at one k-point, with the atoms held where r²SCAN left them after a search in PBEsol, and corrected for its size", "program": "Our DFT code for the hybrid's energies, with VASP 6.6.1 for the search and the defect's orbitals, our DFT code for the band gap and the permittivities, and pydefect 0.10.1 for the correction", "known_error": "Only four levels of V to Ni in semiconductors were checked, which were 0.5 eV from measured ones on average and up to 1.2. Those checks against measurement, and any on this hybrid's levels in the notes, took its energies from VASP, and weren't repeated with our DFT code's, which are used here."}, "notes": ["Charges from +2 to −4 were calculated, in a supercell of 66 atoms whose images lie 10.7 Å apart. There, at one mean-value k-point, away from Γ, VASP relaxed 44 defect structures with PBEsol, and then, with r²SCAN, the best at each charge that the defect held. A relaxation stops, often at its first step in the second functional, once it is predicted to gain under 4 meV more in the first or 8 meV in the second, and that gain is counted. One that runs out of steps may have up to 50 meV left. The size correction (after Kumagai and Oba) uses a static permittivity of 12.7 to 14.7 by axis.", "Only the nearest neighbours are listed, so longer bonds may be left out.", "In our tests on nine oxides of Zn, Cd or main-group metals, DD-RSH-CAM's gap was always wider than the measured one, by 0.7 eV on average. So this gap may be too wide, and levels may lie nearer one edge or both than is given.", "The remaining notes are on the crystal's structure and ground state.", "The gap in r²SCAN is typically 20 to 30% too narrow, by our tests."], "caution": "Some of these results are doubtful; see the notes after them.", "values": {"host_band_gap_eV": 7.54, "stable_charges": [2, 1, 0, -1, -2, -3], "further_charges_may_be_stable": true, "transition_levels": [{"charges": "+2/+1", "above_valence_band_eV": 2.86, "below_conduction_band_eV": 4.68}, {"charges": "+1/0", "above_valence_band_eV": 3.68, "below_conduction_band_eV": 3.86}, {"charges": "0/-1", "above_valence_band_eV": 5.29, "below_conduction_band_eV": 2.24}, {"charges": "-1/-2", "above_valence_band_eV": 6.3, "below_conduction_band_eV": 1.24}, {"charges": "-2/-3", "above_valence_band_eV": 6.83, "below_conduction_band_eV": 0.71}]}, "structure": {"cell": {"a": 4.049, "c": 20.224}, "sites": [["La", "6c", 0, 0, 0.2419], ["O", "6c", 0, 0, 0.1228], ["F", "6c", 0, 0, 0.3706]], "relaxed_in": "r²SCAN", "starting_structure": "a calculated one from the Materials Project"}, "ground_state": {"method": "r²SCAN", "program": "our DFT code", "energy_above_hull_meV_per_atom": 0, "magnetic_order": "none"}, "notes_on_the_results": {"notes": ["VASP then ran DD-RSH-CAM on seven of the defect's structures and on the perfect cell, with the atoms held. Those are the states that were stable in r²SCAN or might become so, with any other spin that lay lowest in PBEsol but that neither of the two could hold, and the hybrid hasn't tested any other charge. The valence-band top is the perfect cell's highest level, moved by r²SCAN's step from its k-point to the true top, and the gap of 7.5 eV is DD-RSH-CAM's by our DFT code. DD-RSH-CAM's share of exact exchange falls from 100% at short range to 29% at long range, which is the inverse of the crystal's electronic permittivity, and is half way between at 0.3 Å. Our DFT code then ran each of VASP's DD-RSH-CAM supercells again, with its own PAW files, starting from VASP's spins, and sought no other spin. The hybrid's energies and forces, the potentials for its size corrections and the perfect cell's levels are all our DFT code's. VASP's runs give only the shapes and heights of the defect's orbitals, which decide whether a state counts, and the atoms' shares of the spin.", "A charge of −4 isn't counted, since its last carriers may belong to the host, and stay near the defect only in so small a cell. But it may be a real state of the defect.", "As the Fermi level rises through the gap, the defect's charge seems to go from +2 to +1, then 0, then −1, then −2, then −3, then −4. (+2/+1) lies 2.86 eV above the valence-band top and 4.68 eV below the conduction-band bottom. (+1/0) lies 3.68 eV above the valence-band top and 3.86 eV below the conduction-band bottom. (0/−1) lies 5.29 eV above the valence-band top and 2.24 eV below the conduction-band bottom. (−1/−2) lies 6.30 eV above the valence-band top and 1.24 eV below the conduction-band bottom. (−2/−3) lies 6.83 eV above the valence-band top and 0.71 eV below the conduction-band bottom. (−3/−4) isn't settled, and came out 7.23 eV above the valence-band top and 0.30 eV below the conduction-band bottom.", "Counting from the valence-band top, the study from r²SCAN's energies, in HSE06's gap of 5.9 eV, has (+2/+1) at 2.78 eV; (+1/0) at 3.31 eV; (0/−1) at 4.32 eV; (−1/−2) at 4.83 eV; (−2/−3) at 5.40 eV. That puts (+2/+1) 3.07 eV, (+1/0) 2.54 eV, (0/−1) 1.53 eV, (−1/−2) 1.03 eV and (−2/−3) 0.46 eV below HSE06's conduction-band bottom. That study's figures are by VASP.", "At a charge of +2, it has 4 O at 1.74 Å, where La had 4 O at 2.42 Å and 4 F at 2.59 Å (of which 4 F are now 3.34 to 3.58 Å away), and lies 0.8 Å off the site. At a charge of +1, with one unpaired electron and 91% of the atoms' spin on one V, it has 4 O at 1.77 to 1.87 Å, where La had 4 O at 2.42 Å and 4 F at 2.59 Å (of which 4 F are now 3.28 to 3.52 Å away), and lies 0.8 Å off the site. At a charge of 0, with two unpaired electrons and 97% of the atoms' spin on one V, it has 4 O at 1.93 to 1.99 Å, where La had 4 O at 2.42 Å and 4 F at 2.59 Å (of which 4 F are now 3.21 to 3.42 Å away), and lies 0.7 Å off the site. At a charge of −1, with three unpaired electrons and 97% of the atoms' spin on one V, it has 3 O at 2.01 to 2.06 Å and 1 F at 2.22 Å, where La had 4 O at 2.42 Å and 4 F at 2.59 Å (of which 1 O is now 3.26 Å away and 3 F are now 3.32 Å away), and lies 0.8 Å off the site. At a charge of −2, with four unpaired electrons and 91% of the atoms' spin on one V, it has 3 O at 2.09 Å and 1 F at 2.16 Å, where La had 4 O at 2.42 Å and 4 F at 2.59 Å (of which 1 O is now 3.63 Å away and 3 F are now 3.57 to 3.67 Å away), and lies 1.2 Å off the site.", "At a charge of +2, DD-RSH-CAM leaves a force of 1.8 eV/Å, net of any in the perfect cell, on an atom, so that state might gain up to some tenths of an eV by relaxing.", "At a charge of +2, −1 and −2 at least one starting structure didn't settle, or rearranged the whole cell, and is left out. Where V has a partly filled d or f shell, its levels are less sure, since its structures and spins come from semilocal functionals, and a hybrid too can misplace such a shell. Much of the conduction-band bottom lies on La, whose 4f levels r²SCAN misplaces, so the defect's levels are less sure than usual."]}, "run_times": {"this_property": ["Our DFT code, r²SCAN DFPT permittivity and Born charges with their ground state (6 atoms, 108 k-points, further k-points of its own for the field's response): 14 s on 4 vCPUs (AMD EPYC).", "Our DFT code, RPA@r²SCAN dielectric matrix at one q-point with its ground state (6 atoms, 4 k-points, 859 empty bands, 150 eV screening cutoff): 8 s on 4 vCPUs (AMD EPYC).", "Our DFT code, DD-RSH-CAM single point (6 atoms, 64 k-points): 13 s on 16 vCPUs (AMD EPYC).", "Our DFT code, DD-RSH-CAM's screened stand-in single point with band energies (6 atoms, 64 k-points, bands at 1 k-point): 21 s on 16 vCPUs (AMD EPYC).", "Our DFT code, r²SCAN single point (6 atoms, 108 k-points): 5 s on 4 vCPUs (AMD EPYC).", "Our DFT code, HSE06 single point with band energies (6 atoms, 64 k-points, bands at 1 k-point): 16 s on 16 vCPUs (AMD EPYC).", "Our DFT code, r²SCAN single point with band energies (6 atoms, 196 k-points, bands at 4 k-points): 5 s on 4 vCPUs (AMD EPYC).", "Our DFT code, r²SCAN DFPT Γ-point phonons, permittivity and Born charges with their ground state (6 atoms, 108 k-points, further k-points of its own for the field's response): 23 s on 4 vCPUs (AMD EPYC).", "pydefect, finite-size charge corrections, 53 runs: 2 to 4 s each on 4 vCPUs, summing to 2.1 min.", "Our DFT code, DD-RSH-CAM single point of a supercell, 8 runs (66 atoms, 1 k-point): from 3.4 min to 35 min (spin-polarised) on 4 vCPUs (Intel Xeon), summing to 2.1 h.", "Its runs, timed or not, include those on the perfect crystal, and the semilocal search for the defect's structures."]}}